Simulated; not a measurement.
{"formula": "Cs2TmNpSe4", "space_group": "P2/m", "property": "magnetic ground state among collinear orders", "method": {"name": "r²SCAN+rVV10", "program": "our DFT code", "known_error": "On compounds of Ce, Yb and the actinides in our tests, it told rightly whether a magnet has a net moment or is an antiferromagnet in 29 of 41, and gave moments to 30 of 43 that have no magnetic order."}, "notes": ["The moments are spins alone, and a site's is that within a sphere whose radius is about 0.4 of its atom's shortest bond.", "Tm is calculated as trivalent, with its 4f electrons held in the core, so their moment and levels are left out. Its PAW file is pslibrary's, regenerated with an added f projector that was set by agreement with VASP.", "Tm's empty 4f level may really lie below the conduction band, and narrow the gap.", "A partly filled 5f shell has several states in r²SCAN, and a calculation can end in one that is up to 0.1 eV per atom above the lowest, with another gap and another ranking of the magnetic orders.", "The moments on neptunium are the spins alone, without the orbital moment, which opposes the spin and is usually as large or larger. The real moments on neptunium, and their order, may be quite different, or they may vanish.", "r²SCAN puts the filled 5f levels of neptunium too high and the empty ones too low, so the real gap may be much wider than r²SCAN's."], "caution": "Some of these results are doubtful; see the notes after them.", "values": {"magnetic_order_without_4f_moments": "ferromagnetic", "kind_of_order_is_decided_in_this_method": false, "net_moment_without_4f_moments_μB_per_formula_unit": 4.0, "magnetisation_without_4f_moments_T": 0.18, "site_moments_without_4f_moments_μB": {"Np": 3.73}, "list_of_orders": [{"order": "spins opposed in none of the Np–Np pairs at 4.24 Å, all at 7.36 Å and none at 8.67 Å", "energy_meV_per_magnetic_atom": -1.2}, {"order": "spins opposed in none of the Np–Np pairs at 4.24 Å, none at 7.36 Å and all at 8.67 Å", "energy_meV_per_magnetic_atom": 0.0}, {"order": "parallel spins", "energy_meV_per_magnetic_atom": 0}, {"order": "spins opposed in none of the Np–Np pairs at 4.24 Å, all at 7.36 Å and all at 8.67 Å", "energy_meV_per_magnetic_atom": 1.0}, {"order": "spins opposed in all of the Np–Np pairs at 4.24 Å, none at 7.36 Å and half at 8.67 Å", "energy_meV_per_magnetic_atom": 1.9}]}, "structure": {"cell": {"a": 7.36, "b": 4.24, "c": 8.673, "beta": 106.42}, "sites": [["Cs", "1a", 0, 0, 0], ["Cs", "1e", 0.5, 0.5, 0], ["Tm", "1f", 0, 0.5, 0.5], ["Np", "1g", 0.5, 0, 0.5], ["Se", "2m", 0.2193, 0, 0.6857], ["Se", "2n", 0.2606, 0.5, 0.3111]], "relaxed_in": "r²SCAN+rVV10", "starting_structure": "a calculated one from the Alexandria database"}, "ground_state": {"method": "r²SCAN+rVV10", "program": "our DFT code", "energy_above_hull_meV_per_atom": 9}, "notes_on_the_results": {"notes": ["By their coarse meshes of k-points, the list's energies can be several meV off.", "The magnetic order is undecided, since the lowest states are too close to rank with confidence. One of them has opposed spins and no net moment, and the values are for another.", "This is the lowest state found from nine collinear starts. The list's distances and energies, per Np, are from rougher runs with fewer k-points, on the structure relaxed from parallel spins. With the full k-points, and relaxed only where that promised a gain, the best other state lies 0.4 meV per Np higher. The gap depends on the order: in r²SCAN+rVV10 and on the same k-points, another state, with opposed spins and no net moment, has a gap that is 0.13 eV wider. In the rougher runs, an opposed order at +1.9 meV per Np has a gap in r²SCAN+rVV10 that is 0.45 eV wider than parallel spins'. The list leaves out further states, from +3.6 up.", "Its bands and formation energy have no values with spin–orbit coupling, since VASP, which has to add it for this crystal, doesn't find our DFT code's gap, or its lack of one."]}}